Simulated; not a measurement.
{"molecule": "W(NH2)", "what": "How amidotungsten ionises, takes up an electron and breaks into ions, in the gas", "formula": "H2NW", "ligands": {"NH2": "amido"}, "about": "Each species is calculated as one molecule in vacuum, in its lowest form found. Molecules are chosen to fill series, and some have never been made.", "series": ["The ions of M(NH2), in the gas", "The ions of WX, in the gas", "The ions of WOₙ(NH2), in the gas", "The ions of WFₙ(NH2), in the gas", "The ions of WClₙ(NH2), in the gas", "The ions of W(NH2)ₙ, in the gas", "Ions by the loss of NH2 from M(NH2), in the gas", "Ions by the loss of X from WX, in the gas", "Ions by the loss of NH2 from WOₙ(NH2), in the gas", "Ions by the loss of NH2 from WFₙ(NH2), in the gas", "Ions by the loss of NH2 from WClₙ(NH2), in the gas", "Ions by the loss of NH2 from W(NH2)ₙ, in the gas"], "method": {"program": "PySCF 2.15.1, with density fitting. Our own code converges most of its orbitals, by direct minimisation, moves the atoms, and does some of its sums in a faster order.", "structures": "Relaxed in ωB97X-D3(BJ) and def2-TZVP (def2-SVP on C and H past 12 atoms), with core potentials beyond Kr, and with diffuse s and p functions for an anion. Differences of its forces gave the harmonic vibrations. Hirshfeld's charges and spins rest on spherical, spin-restricted Hartree–Fock atoms in their ground configurations, with fractional fillings.", "search": "A neutral's shapes, conformers and spins were searched with the learned potential OrbMol-v2, and then with DFT. Each ion was relaxed in its likely spins, first in def2-SVP, from the neutral's structure, from forms that the potential proposed and, with up to 8 atoms, from stretched and bent ones. It's the lowest form that any start reached, even if its bonds changed. Other isomers weren't searched for, and may lie lower.", "energies": "Differences of single points on those structures, with all electrons and scalar relativity (X2C), in x2c-TZVPPall with diffuse s, p and d functions (on H, x2c-TZVPall with a diffuse s). Each electronic state is the lowest found in ωB97X-D3(BJ), and the other methods start from it. Open shells are unrestricted, and so is a singlet where that was found to lower it. The main method is ωB97M-V, whose VV10 term is added after convergence, and B2GP-PLYP is a double hybrid. Each species has the spin that is lowest in ωB97M-V, unless all three other functionals put another lower. PBE0, and r²SCAN more so, tend to spread a hole or an extra electron too widely, which makes such ions too stable. An anion counts only if it holds its electron, in ωB97M-V and at its own structure, since the energy of one that doesn't depends on the basis.", "CCSD(T)": "On BHandHLYP's determinant of the same state, in x2c-QZVPPall with diffuse s to f functions (on H, x2c-TZVPPall with diffuse s and p). The empty orbitals are cut to the natural ones with fillings over about 10⁻⁴, and MP2 adds the rest. The valence is correlated, with the outer core of groups 1 to 12 and the filled d shell of groups 13 and 14. It isn't extrapolated to a complete basis.", "shared_terms": "Every method's value includes the same spin–orbit shift, from two-component X2C with Boettger's screening, in a split-valence basis, with 30% exact and 70% non-collinear Slater exchange, whose spin part is scaled where a transition metal's spin would otherwise change. In tests that scaling itself lowered a state by up to 0.14 eV (2% of an ionisation energy), and which states had it isn't recorded. The shift can also miss much of a degenerate level's lowering, which matters most in small radicals of heavy metals. Adiabatic values and thresholds are for 0 K, with the same unscaled zero-point energies. Vertical ones have none. An affinity is positive where the anion lies below the neutral.", "neutrals_whose_search_was_refined_in_PBE0-D3(BJ)_in_dft": ["NH2"]}, "checks_against_measurements": ["On 24 measured vertical ionisation energies of transition metals' compounds (d⁰ and d¹⁰ halides and oxides, metallocenes and two carbonyls), ωB97M-V is off by a mean of 0.22 eV (2.3%), which passes the limit of 5% that was set beforehand, as do its trends. It had no case like this one, so this counts as unchecked.", "On 23 measured adiabatic ionisation energies of transition metals' compounds (small oxides, carbonyls, Cp compounds and three monofluorides), ωB97M-V is off by a mean of 0.22 eV (2.9%), which passes the limit of 5% that was set beforehand, as do its trends. It had no case like this one, so this counts as unchecked.", "On 36 measured adiabatic electron affinities of transition metals' compounds (mostly oxides and carbonyls, with only two halides), ωB97M-V is off by a mean of 0.20 eV (9.8%), which passes the limit of 12% that was set beforehand, as do its trends. It had no case like this one, so this counts as unchecked.", "On 14 measured vertical detachment energies (two thirds of them of metal halides' closed-shell anions), ωB97M-V is off by a mean of 0.13 eV (2.7%), but that is too few to judge. It gave no value for 1 more. Its mean signed error is -2.0%, and its largest is 0.22 eV. Its differences between related molecules are 17% off, and 5 of the 5 that are clearly not zero have the right sign. The other methods' mean errors are PBE0-D3(BJ) 11.1% on 14, r²SCAN-D4 15.0% on 14, B2GP-PLYP-D3(BJ) 5.4% on 14, CCSD(T) 1.2% on 14.", "On 16 measured thresholds of dissociative ionisation (of halomethanes, three hydrides and three carbonyls), ωB97M-V is off by a mean of 0.25 eV (2.1%), which passes the limit of 3% that was set beforehand, as do its trends. It had no case like this one, so this counts as unchecked.", "Vertical affinities and the other thresholds have no check of their own."], "check_of_the_search": "120 of these molecules, of up to 25 atoms, were drawn at random and calculated again from other starts, with twice the search. Of 63 main-group ones, 59 kept their ionisation energies and adiabatic affinity within 0.05 eV (about 0.5% of an ionisation energy), and in 1 a value changed by over 0.2 eV or only one search found the ion. Of 57 with a transition metal, 54 kept their ionisation energies and adiabatic affinity within 0.05 eV (about 0.5% of an ionisation energy), and in none a value changed by over 0.2 eV or only one search found the ion.", "check_in_a_second_code": "Psi4 1.11 repeated ωB97M-V's single points for 56 small molecules drawn at random, from its own first guess and with no search for the electronic state. Of 99 adiabatic ionisation energies and affinities, 88 agree within 0.02 eV (about 0.2% of an ionisation energy, or 1% of an affinity), and 9 differ by over 0.1 eV. In 8 of those Psi4's total energies are the higher, as they would be if it stopped in a higher state. The median difference is 0.3 meV. ", "doubts": ["Some of these results are doubtful; see the notes after them."], "ionisation": {"vertical_ionisation_energy": {"eV": {"ωB97M-V": 6.98, "PBE0-D3(BJ)": 6.61, "r²SCAN-D4": 6.49, "B2GP-PLYP-D3(BJ)": 6.83, "CCSD(T)": 6.9}, "agreement": "They agree on its sign, and span 0.49 eV (7% of ωB97M-V's).", "of_which_eV": {"spin–orbit": 0.2}}, "adiabatic_ionisation_energy": {"eV": {"ωB97M-V": 6.98, "PBE0-D3(BJ)": 6.6, "r²SCAN-D4": 6.48, "B2GP-PLYP-D3(BJ)": 6.83, "CCSD(T)": 6.9}, "agreement": "They agree on its sign, and span 0.50 eV (7% of ωB97M-V's).", "of_which_eV": {"zero-point": 0.01, "spin–orbit": 0.2}}, "the_ion's_relaxation_from_the_neutral's_structure_in_ωB97M-V_eV": -0.02, "the_orbital_that_is_emptied_in_ωB97M-V": {"percent_on": {"W 6s": 83, "W 5d": 12}, "rms_radius_Å": 1.9, "without_that_electron_it_is_a": "quintet"}}, "attachment": {"vertical_electron_affinity": {"eV": {"ωB97M-V": 0.41, "PBE0-D3(BJ)": 0.53, "r²SCAN-D4": 0.61, "B2GP-PLYP-D3(BJ)": 0.35, "CCSD(T)": 0.46}, "agreement": "They agree on its sign, and span 0.26 eV (63% of ωB97M-V's).", "of_which_eV": {"spin–orbit": -0.12}}, "adiabatic_electron_affinity": {"eV": {"ωB97M-V": 0.52, "PBE0-D3(BJ)": 0.61, "r²SCAN-D4": 0.69, "B2GP-PLYP-D3(BJ)": 0.46, "CCSD(T)": 0.59}, "agreement": "They agree on its sign, and span 0.23 eV (44% of ωB97M-V's).", "of_which_eV": {"zero-point": 0.03, "spin–orbit": -0.17}}, "anion's_vertical_detachment_energy": {"eV": {"ωB97M-V": 1.02, "PBE0-D3(BJ)": 0.72, "r²SCAN-D4": 0.68, "B2GP-PLYP-D3(BJ)": 0.9, "CCSD(T)": 1.03}, "agreement": "They agree on its sign, and span 0.35 eV (34% of ωB97M-V's).", "of_which_eV": {"spin–orbit": 0.03}}, "the_ion's_relaxation_from_the_neutral's_structure_in_ωB97M-V_eV": -0.12, "the_extra_electron's_orbital_in_the_relaxed_anion_in_ωB97M-V": {"percent_on": {"W 6s": 77, "W 5d": 7, "beyond the free atoms' filled and partly filled shells": 14}, "rms_radius_Å": 2.5, "without_that_electron_it_is_a": "sextet"}}, "breaking": {"a_threshold_is": "The least energy that an electron has to bring, for two parts at rest in their lowest forms. An ion can appear later than that, since no barrier or rate of breaking is calculated, and attachment happens only at the molecule's resonances, which aren't calculated either. A negative threshold means that the step gives out energy. To break a bond into neutrals or an ion pair, an electron usually has to excite the molecule first, which can take several eV more than the energy given. Only the breaks that are listed were calculated, and another, such as one within a ligand or the loss of H2 or HX, may need less.", "breaks": [{"parts": [{"species": "W", "name": "tungsten atom", "spins": {"W": "septet", "W⁺": "sextet", "W⁻": "sextet"}, "in_ωB97M-V_eV": {"adiabatic ionisation energy": 7.57, "adiabatic electron affinity": 1.06}}, {"species": "NH2", "name": "amino radical", "spins": {"NH2": "doublet", "NH2⁺": "triplet", "NH2⁻": "singlet"}, "in_ωB97M-V_eV": {"adiabatic ionisation energy": 11.11, "adiabatic electron affinity": 0.67}}], "thresholds": [{"bond dissociation energy at 0 K": "W(NH2) → W + NH2", "eV": {"ωB97M-V": 3.97, "PBE0-D3(BJ)": 3.46, "r²SCAN-D4": 3.31, "B2GP-PLYP-D3(BJ)": 3.96, "CCSD(T)": 3.81}, "agreement": "They agree on its sign, and span 0.66 eV (17% of ωB97M-V's).", "of_which_eV": {"zero-point": -0.14, "spin–orbit": 0.31}}, {"dissociative ionisation": "e⁻ + W(NH2) → W⁺ + NH2 + 2 e⁻", "eV": {"ωB97M-V": 11.54, "PBE0-D3(BJ)": 11.28, "r²SCAN-D4": 11.23, "B2GP-PLYP-D3(BJ)": 11.49, "CCSD(T)": 11.44}, "agreement": "They agree on its sign, and span 0.31 eV (3% of ωB97M-V's).", "of_which_eV": {"zero-point": -0.14, "spin–orbit": 0.01}, "dissociation_energy_of_W(NH2)⁺_into_these_in_ωB97M-V_eV": 4.56}, {"dissociative ionisation": "e⁻ + W(NH2) → W + NH2⁺ + 2 e⁻", "eV": {"ωB97M-V": 15.08, "PBE0-D3(BJ)": 14.56, "r²SCAN-D4": 14.39, "B2GP-PLYP-D3(BJ)": 15.04, "CCSD(T)": 14.93}, "agreement": "They agree on its sign, and span 0.69 eV (5% of ωB97M-V's).", "of_which_eV": {"zero-point": -0.2, "spin–orbit": 0.31}, "dissociation_energy_of_W(NH2)⁺_into_these_in_ωB97M-V_eV": 8.1}, {"dissociative attachment": "e⁻ + W(NH2) → W⁻ + NH2", "eV": {"ωB97M-V": 2.91, "PBE0-D3(BJ)": 2.7, "r²SCAN-D4": 2.62, "B2GP-PLYP-D3(BJ)": 2.95, "CCSD(T)": 2.71}, "agreement": "They agree on its sign, and span 0.33 eV (11% of ωB97M-V's).", "of_which_eV": {"zero-point": -0.14, "spin–orbit": 0.29}, "dissociation_energy_of_W(NH2)⁻_into_these_in_ωB97M-V_eV": 3.43}, {"dissociative attachment": "e⁻ + W(NH2) → W + NH2⁻", "eV": {"ωB97M-V": 3.3, "PBE0-D3(BJ)": 2.92, "r²SCAN-D4": 2.78, "B2GP-PLYP-D3(BJ)": 3.32, "CCSD(T)": 3.08}, "agreement": "They agree on its sign, and span 0.54 eV (16% of ωB97M-V's).", "of_which_eV": {"zero-point": -0.15, "spin–orbit": 0.31}, "dissociation_energy_of_W(NH2)⁻_into_these_in_ωB97M-V_eV": 3.82}, {"ion pair": "e⁻ + W(NH2) → W⁺ + NH2⁻ + e⁻", "eV": {"ωB97M-V": 10.87, "PBE0-D3(BJ)": 10.73, "r²SCAN-D4": 10.7, "B2GP-PLYP-D3(BJ)": 10.84, "CCSD(T)": 10.72}, "agreement": "They agree on its sign, and span 0.17 eV (2% of ωB97M-V's).", "of_which_eV": {"zero-point": -0.15, "spin–orbit": 0.01}}]}], "notes": ["In ωB97M-V the lowest dissociative ionisation here is e⁻ + W(NH2) → W⁺ + NH2 + 2 e⁻, at 11.54 eV. It's the lowest in the other methods too.", "In ωB97M-V the lowest dissociative attachment here is e⁻ + W(NH2) → W⁻ + NH2, at 2.91 eV. It's the lowest in the other methods too."]}, "structures": [{"species": "W(NH2)", "spin": "quartet", "⟨S²⟩_in_ωB97M-V": 3.82, "spins_relaxed": ["doublet", "quartet", "sextet"], "electronic_energies_of_other_low_spins_over_this_one_eV": {"sextet": {"ωB97M-V": 0.3, "PBE0-D3(BJ)": -0.07, "r²SCAN-D4": -0.19, "B2GP-PLYP-D3(BJ)": 0.25}}, "starts_relaxed": {"by the learned potential": 42, "by DFT": 15}, "in_ωB97X-D3(BJ)": {"parts": [{"part": "W", "count": 1, "Hirshfeld_charge_e": 0.03, "Hirshfeld_spin": 2.96}, {"part": "NH2", "count": 1, "distances_Å": {"W–N": 1.881}, "Hirshfeld_charge_e": -0.03, "Hirshfeld_spin": 0.04}], "zero_point_energy_eV": 0.658, "harmonic_wavenumbers_cm⁻¹": "558 613 748 1550 3525 3623", "atoms_Å": "W 0.000 0.000 0.000; N 0.906 0.174 1.639; H 0.799 0.967 2.263; H 1.558 -0.513 2.001"}}, {"species": "W(NH2)⁺", "spin": "quintet", "⟨S²⟩_in_ωB97M-V": 6.04, "spins_relaxed": ["singlet", "triplet", "quintet"], "starts_relaxed": {"by the learned potential": 24, "by DFT": 7}, "in_ωB97X-D3(BJ)": {"parts": [{"part": "W", "count": 1, "Hirshfeld_charge_e": 0.85, "Hirshfeld_spin": 3.99}, {"part": "NH2", "count": 1, "distances_Å": {"W–N": 1.858}, "Hirshfeld_charge_e": 0.15, "Hirshfeld_spin": 0.01}], "zero_point_energy_eV": 0.673, "harmonic_wavenumbers_cm⁻¹": "681 744 795 1573 3482 3574", "atoms_Å": "W 0.000 0.000 0.000; N 0.902 0.170 1.616; H 0.830 0.978 2.232; H 1.534 -0.530 1.999"}}, {"species": "W(NH2)⁻", "spin": "quintet", "⟨S²⟩_in_ωB97M-V": 6.08, "spins_relaxed": ["singlet", "triplet", "quintet", "septet"], "starts_relaxed": {"by the learned potential": 34, "by DFT": 9}, "in_ωB97X-D3(BJ)": {"parts": [{"part": "W", "count": 1, "Hirshfeld_charge_e": -0.68, "Hirshfeld_spin": 3.9}, {"part": "NH2", "count": 1, "distances_Å": {"W–N": 2.014}, "Hirshfeld_charge_e": -0.32, "Hirshfeld_spin": 0.1}], "zero_point_energy_eV": 0.624, "harmonic_wavenumbers_cm⁻¹": "350 549 586 1532 3475 3566", "atoms_Å": "W 0.000 0.000 0.000; N 1.115 0.329 1.645; H 0.771 0.978 2.348; H 1.539 -0.465 2.117"}}], "notes_on_the_results": {"doubts": ["The spin–orbit shift, which is only rough for a transition metal's ions, is 0.31 eV for e⁻ + W(NH2) → W + NH2⁻ (and over 0.3 eV for 2 more thresholds).", "The methods disagree on the spin of W(NH2): the sextet is lower in PBE0-D3(BJ) and r²SCAN-D4, by up to 0.19 eV. The relaxed W(NH2) is taken as the quartet in every method.", "The quintet of W lies too close to its septet to be sure of its spin.", "In r²SCAN-D4 the adiabatic affinity is above the vertical detachment energy, by up to 0.17 eV in electronic energy, which a method's own lowest structures and states couldn't give. These are single points on ωB97X-D3(BJ)'s, so at least one of the two values is poor there."]}, "run_times": ["search over shapes, conformers and spins, with the learned potential OrbMol-v2 (4 atoms): 15 s on 4 vCPUs (AMD EPYC).", "ωB97X-D3(BJ) relaxations of a neutral species, with its vibrations, and its single points in four functionals and with spin–orbit coupling, and its ions at that structure, its Hartree–Fock orbitals and its dipole in small fields, in PySCF, 3 runs (1 to 4 atoms): 36 to 518 s each on 4 vCPUs (AMD EPYC).", "CCSD(T) in a quadruple-zeta basis, in PySCF, 3 runs (4 atoms): 122 to 246 s each on 8 vCPUs (AMD EPYC).", "search over the ions' shapes, conformers and spins, with the learned potential OrbMol-v2, 2 runs (3 to 4 atoms): 16 s each on 4 vCPUs (AMD EPYC).", "ωB97X-D3(BJ) relaxations of a cation, with its vibrations, and its single points in four functionals and with spin–orbit coupling, in PySCF, 3 runs (1 to 4 atoms): 22 to 167 s each on 4 vCPUs (AMD EPYC, Intel Xeon).", "ωB97X-D3(BJ) relaxations of an anion, with its vibrations, and its single points in four functionals and with spin–orbit coupling, in PySCF, 3 runs (1 to 4 atoms): 26 to 293 s each on 4 vCPUs (AMD EPYC).", "CCSD(T) in a quadruple-zeta basis, in PySCF, 6 runs (1 to 3 atoms): 9 to 64 s each on 4 vCPUs (AMD EPYC)."]}